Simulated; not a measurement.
{"formula": "LuCo2Ge2", "space_group": "I4/mmm", "property": "orbital make-up of the electronic states", "method": {"name": "r²SCAN, with Löwdin's projections of the states", "program": "our DFT code", "known_error": "In our tests on 61 crystals, our DFT code and VASP agreed within 0.05 eV on a centre and 1 point on a share nine times in ten, but another choice of orbitals often changes a share by 10 to 60% of itself, and typically moves a centre by 0.1 eV, or by 0.3 for an early metal's d and 0.7 for a metal's p."}, "notes": ["Our DFT code projects the states on free atoms' orbitals, made orthogonal by Löwdin's method, and our own script averages over energy, so counts and shares are approximate.", "A shell's centre is the mean energy of the middle 80% of its filled states, over all its element's atoms, and its marks are the means around their 10% and 90% points. Its count includes its share of the bonds, so a formally empty shell has one too.", "Energies are from the Fermi level, and states are counted down to −12 eV, or −17 for Lu 5d, Ge 4s and Ge 4p. A shell may have gaps between its marks, so its centre is a mean and needn't be a level. Weight in a distant band can pull a mark far out, and the centre too.", "Densities of states are of both spins, and are converged to about 5%, except beside narrow peaks and in dips. Those at the Fermi level are averaged over about 0.1 eV, so beside a steep edge they take in its tail.", "The rest of the states lies in shells that aren't named, such as most elements' outer s, or in no orbital, as between the atoms. Most metals' empty p shells aren't projected on, so their neighbours' counts and shares take in part of that weight.", "The d shell of Lu is wide enough to take in part of the neighbours' states, so its weight in the filled states and at the Fermi level can be too high.", "r²SCAN puts Lu's filled 4f levels too high, so their centre is too shallow.", "These states are calculated without spin–orbit coupling, which would split Lu 4f."], "caution": "The crystal's structure or ground state is in some doubt; see the notes after the results.", "structure": {"cell": {"a": 3.892, "c": 9.997}, "sites": [["Lu", "2a", 0, 0, 0], ["Co", "4d", 0, 0.5, 0.25], ["Ge", "4e", 0, 0, 0.3745]], "relaxed_in": "r²SCAN", "starting_structure": "a calculated one from the Materials Project"}, "values": {"filled_shells": {"Lu 5d": {"electrons_per_atom": 2.3, "centre_eV": -3.36, "lower_mark_eV": -9.6, "upper_mark_eV": -0.6}, "Lu 4f": {"electrons_per_atom": 14.0, "centre_eV": -5.19, "lower_mark_eV": -5.3, "upper_mark_eV": -5.1}, "Co 3d": {"electrons_per_atom": 8.0, "centre_eV": -2.1, "lower_mark_eV": -3.9, "upper_mark_eV": -0.9}, "Ge 4s": {"electrons_per_atom": 1.3, "centre_eV": -9.75, "lower_mark_eV": -11.5, "upper_mark_eV": -5.5}, "Ge 4p": {"electrons_per_atom": 3.1, "centre_eV": -3.97, "lower_mark_eV": -6.8, "upper_mark_eV": -1.7}}, "states_at_the_fermi_level_per_eV_per_atom": 0.35, "mean_states_per_eV_per_atom_in_ranges_from_the_fermi_level": {"−1.5 to 0 eV": 0.93, "−0.3 to 0 eV": 0.28, "0 to 0.3 eV": 0.64, "0 to 1.5 eV": 0.55}, "shares_at_the_fermi_level_percent": {"Co 3d": 55, "Lu 5d": 20, "Ge 4p": 16, "Ge 4s": 2, "the rest": 7}, "states_at_the_fermi_level_per_eV_per_atom_of_its_element": {"Lu 5d": 0.35, "Lu 4f": 0.002, "Co 3d": 0.48, "Ge 4s": 0.017, "Ge 4p": 0.14}}, "ground_state": {"method": "r²SCAN", "program": "our DFT code", "energy_above_hull_meV_per_atom": 0, "magnetic_order": "antiferromagnetic"}, "notes_on_the_results": {"notes": ["Within 1.5 eV of the Fermi level the density of states, per eV and atom and averaged over about 0.1 eV, is highest (2.11) at −1.25 eV. It stays above half of that from −1.73 to −0.93 eV, which reaches beyond those 1.5 eV. Within 1.5 eV of the Fermi level it is lowest (0.23) at the upper end of that range.", "The remaining notes are on the crystal's structure and ground state.", "DFT often gives a metal weak moments that the real one lacks, so this one's may not be real."]}, "run_times": {"this_property": ["Our DFT code, r²SCAN single point with density of states (10 atoms, 324 k-points, 2,023-point k-mesh for the density of states, spin-polarised): 59 s on 16 vCPUs (AMD EPYC)."]}}